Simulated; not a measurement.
{"formula": "GeAsSe", "space_group": "C2/m", "property": "spin–orbit splittings at the band edges", "method": {"name": "r²SCAN with spin–orbit coupling", "program": "dft", "known_error": "In our tests on 11 semiconductors with no atom heavier than tellurium, r²SCAN's split-off energies were typically 5% under the measured ones (in Carrier and Wei, arXiv:cond-mat/0403409), while its gaps are usually too narrow, and its spin splittings have had only one test against measurement (Sakano et al., arXiv:1205.3005)."}, "notes": ["The bands, and so the gap, were made self-consistent with spin–orbit coupling, with no atom moved.", "The crystal has an inversion, which with time reversal keeps every level twofold, so no band's spins are split.", "Coordinates of k are in the reciprocal axes of the conventional cell."], "caution": "The crystal's structure or ground state is in some doubt; see the notes after the results.", "values": {"r²SCAN_gap_without_the_coupling_eV": 0.67, "r²SCAN_gap_with_the_coupling_eV": 0.67, "valence_top_at": "near k = (0.81, 0, 0.4)", "conduction_bottom_at": "near k = (0.63, 0.48, 0.45)", "valence_spin_splitting_meV": 0, "valence_spin_splitting_coefficient_α_eV_Å": 0, "conduction_spin_splitting_meV": 0, "conduction_spin_splitting_coefficient_α_eV_Å": 0}, "structure": {"cell": {"a": 11.511, "b": 3.84, "c": 6.773, "beta": 93.78}, "sites": [["Ge", "4i", 0.0514, 0, 0.2916], ["As", "4i", 0.4003, 0, 0.9192], ["Se", "4i", 0.1454, 0, 0.6151]], "relaxed_in": "r²SCAN+rVV10", "starting_structure": "a calculated one from the Alexandria database"}, "ground_state": {"method": "r²SCAN+rVV10", "program": "dft", "energy_above_hull_meV_per_atom": 59, "magnetic_order": "none"}, "notes_on_the_results": {"notes": ["Without the coupling, neither edge is a threefold level that lies clear of the other bands, so no split-off energy is given.", "The remaining notes are on the crystal's structure and ground state.", "The crystal lies 59 meV per atom above another structure of this formula, a measured one (COD 1524563) in space group Pnna.", "At its size, the gap in r²SCAN+rVV10 is typically 20 to 40% too narrow, by our tests, and can be under half the real one."]}, "run_times": {"this_property": ["r²SCAN single point, 2 runs (6 atoms): 5 s (60 k-points) and 12 s (288 k-points) on 4 vCPUs (AMD EPYC).", "r²SCAN single point with band energies (6 atoms, 162 k-points, bands at 235 k-points): 8 s on 16 vCPUs (AMD EPYC).", "r²SCAN single point with band energies, 2 runs (6 atoms, 162 k-points): 8 s (bands at 15 k-points) and 12 s (bands at 50 k-points) on 4 vCPUs (AMD EPYC).", "r²SCAN+SOC single point with band energies (6 atoms, 108 k-points, with a search for the band edges over many further k-points): 16 s on 16 vCPUs (AMD EPYC).", "Together these used 8.9 vCPU-minutes."]}}